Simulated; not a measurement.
{"formula": "ZnSiSb2", "space_group": "I-42d", "property": "point defect", "of": {"defect": "interstitial Si"}, "method": {"name": "HSE06 supercell at one k-point, with the atoms held where r²SCAN+rVV10 left them after a search in PBEsol, and corrected for its size", "program": "VASP 6.6.1, with our DFT code for the band gap and the permittivities, and pydefect 0.10.1 for the correction"}, "notes": ["Charges from +4 to −2 were calculated, in a supercell of 48 atoms whose images lie 11.2 Å apart. There, at one mean-value k-point, away from Γ, VASP relaxed 26 defect structures with PBEsol, and then, with r²SCAN+rVV10, the best at each charge that the defect held. A relaxation stops, often at its first step in the second functional, once it is predicted to gain under 4 meV more in the first or 8 meV in the second, and that gain is counted. One that runs out of steps may have up to 50 meV left. The size correction (after Kumagai and Oba) uses a static permittivity of 14.8 to 15.1 by axis.", "Each charge's spin was chosen at a k-point that splits degenerate levels, and in PBEsol unless another came close there, so a higher one may be the true one. Only its likeliest places were calculated, so a lower one may have been missed. Only the nearest neighbours are listed, so longer bonds may be left out.", "The remaining notes are on the crystal's structure and ground state.", "Without spin–orbit coupling, a narrow gap in r²SCAN+rVV10 of a compound of Sb, Te, Hg or Tl can be too wide as well as too narrow.", "With spin–orbit coupling a gap in r²SCAN+rVV10 is usually too narrow, so it needn't be nearer the real one than the gap without."], "caution": "Some of these results are doubtful; see the notes after them.", "structure": {"cell": {"a": 6.038, "c": 11.898}, "sites": [["Zn", "4a", 0, 0, 0], ["Si", "4b", 0, 0, 0.5], ["Sb", "8d", 0.2541, 0.25, 0.125]], "relaxed_in": "r²SCAN+rVV10", "starting_structure": "a calculated one from the Alexandria database"}, "values": {"host_band_gap_eV": 1.18, "stable_charges": [2, 0, -1, -2], "further_charges_may_be_stable": true, "transition_levels": [{"charges": "+2/0", "above_valence_band_eV": 0.5, "below_conduction_band_eV": 0.68}, {"charges": "0/-1", "above_valence_band_eV": 0.85, "below_conduction_band_eV": 0.32}, {"charges": "-1/-2", "above_valence_band_eV": 0.88, "below_conduction_band_eV": 0.29}]}, "ground_state": {"method": "r²SCAN+rVV10", "program": "our DFT code", "energy_above_hull_meV_per_atom": 40, "magnetic_order": "none"}, "notes_on_the_results": {"notes": ["VASP then ran HSE06 on five of the defect's structures and on the perfect cell, with the atoms held. Those are the states that were stable in r²SCAN or might become so, and the hybrid hasn't tested any other charge. The valence-band top is the perfect cell's highest level, moved by r²SCAN's step from its k-point to the true top, and the gap of 1.2 eV is HSE06's by our DFT code. These values leave out spin–orbit coupling, which narrows the ground state's gap by 0.19 eV.", "As the Fermi level rises through the gap, the defect's charge goes from +2 to 0, then −1, then −2. (+2/0) lies 0.50 eV above the valence-band top and 0.68 eV below the conduction-band bottom. It takes more than one electron at once, but there the charge +1 lies 0.03 eV higher, so near that a negative U isn't shown. (0/−1) lies 0.85 eV above the valence-band top and 0.32 eV below the conduction-band bottom. (−1/−2) lies 0.88 eV above the valence-band top and 0.29 eV below the conduction-band bottom.", "Counting from the valence-band top, the study from r²SCAN+rVV10's energies, in the same gap, has (+2/+1) at 0.40 eV; (+1/0) at 0.42 eV; (0/−1) at 0.74 eV; (−1/−2) at 0.80 eV.", "At a charge of +2, it has 2 Zn at 2.57 to 2.61 Å, 2 Si at 2.75 Å and 5 Sb at 2.90 to 3.09 Å. At a charge of 0, it has 1 Si at 2.36 Å, 1 Sb at 2.53 Å and 2 Zn at 2.73 Å, and one Sb atom has moved 1.3 Å away from it. At a charge of −1, with one unpaired electron and 40% of the atoms' spin on one Si, it has 2 Si at 2.30 to 2.39 Å and 1 Sb at 2.53 Å, and one Si atom has moved 1.2 Å towards it. At a charge of −2, it has 2 Si at 2.32 to 2.39 Å and 1 Sb at 2.52 Å, and one Si atom has moved 1.4 Å towards it.", "That near the conduction-band bottom, and at so high a charge, (−1/−2) may not lie in the gap at all, given the error of the correction for the cell's size.", "The charge −1 is stable by only 0.02 eV, which is within this method's error, so it may not be stable at all."], "on_the_method": {"known_error": "This sort of defect wasn't checked systematically, but donors' levels deeper than 0.1 eV were 0.3 eV from measured ones on average, and anion vacancies' 0.5 eV."}}, "run_times": {"this_property": ["Our DFT code, r²SCAN single point, 2 runs (8 atoms): 7 s (75 k-points) and 12 s (200 k-points) on 4 vCPUs (AMD EPYC).", "Our DFT code, r²SCAN single point with band energies, 2 runs (8 atoms, 5×5×5 k-mesh): 12 s (bands at 24 k-points) and 17 s (bands at 70 k-points) on 4 vCPUs (AMD EPYC).", "Our DFT code, HSE06 single point with band energies (8 atoms, 75 k-points, bands at 5 k-points): 73 s on 16 vCPUs (Intel Xeon).", "Our DFT code, r²SCAN single point with band energies (8 atoms, 5×5×5 k-mesh, bands at 4 k-points): 13 s on 4 vCPUs (Intel Xeon).", "Our DFT code, r²SCAN DFPT Γ-point phonons, permittivity and Born charges with their ground state (8 atoms, 5×5×5 k-mesh, 9×9×9 k-mesh for the density and further k-points of its own for the field's response): 2.8 min on 16 vCPUs (Intel Xeon).", "pydefect, finite-size charge corrections, 28 runs: 2 to 3 s each on 4 vCPUs (AMD EPYC), summing to 69 s.", "Its runs, timed or not, include those on the perfect crystal, and the semilocal search for the defect's structures."]}}